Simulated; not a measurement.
{"formula": "CsYCdSe3", "space_group": "Cmcm", "property": "point defect", "of": {"defect": "N on Se's site", "site": ["Se", "4c", 0, 0.9407, 0.25]}, "method": {"name": "DD-RSH-CAM supercell at one k-point, with the atoms held where r²SCAN+rVV10 left them after a search in PBEsol, and corrected for its size", "program": "VASP 6.6.1, with our DFT code for the band gap and the permittivities, and pydefect 0.10.1 for the correction", "known_error": "Four deep acceptors' levels were 0.4 to 1.2 eV deeper than measured."}, "notes": ["Charges from +3 to −1 were calculated, in a supercell of 48 atoms whose images lie 10.2 Å apart. There, at one mean-value k-point, away from Γ, VASP relaxed 19 defect structures with PBEsol, and then, with r²SCAN+rVV10, the best at each charge that the defect held. A relaxation stops, often at its first step in the second functional, once it is predicted to gain under 4 meV more in the first or 8 meV in the second, and that gain is counted. One that runs out of steps may have up to 50 meV left. The size correction (after Kumagai and Oba) uses a static permittivity of 7.0 to 13.3 by axis. Of two sites it is on the one that is lowest at a charge of −1, by 0.12 eV in PBEsol. Its other charges were started only there, and on another site its levels may differ.", "The remaining notes are on the crystal's structure and ground state.", "The gap in r²SCAN+rVV10 is typically 20 to 30% too narrow, by our tests."], "caution": "Some of these results are doubtful; see the notes after them.", "structure": {"cell": {"a": 4.247, "b": 15.82, "c": 11.094}, "sites": [["Cs", "4c", 0, 0.2571, 0.25], ["Y", "4a", 0, 0, 0], ["Cd", "4c", 0, 0.5431, 0.25], ["Se", "4c", 0, 0.9407, 0.25], ["Se", "8f", 0, 0.379, 0.5444]], "relaxed_in": "r²SCAN+rVV10", "starting_structure": "a measured one from the Crystallography Open Database"}, "values": {"host_band_gap_eV": 3.78, "stable_charges": null, "transition_levels": [{"charges": "+3/+2", "above_valence_band_eV": 0.28, "below_conduction_band_eV": 3.5}, {"charges": "+2/0", "above_valence_band_eV": null, "below_conduction_band_eV": null}, {"charges": "0/-1", "above_valence_band_eV": 1.11, "below_conduction_band_eV": 2.67}]}, "ground_state": {"method": "r²SCAN+rVV10", "program": "our DFT code", "energy_above_hull_meV_per_atom": 0, "magnetic_order": "none"}, "notes_on_the_results": {"notes": ["VASP then ran DD-RSH-CAM on six of the defect's structures and on the perfect cell, with the atoms held. Those are the states that were stable in r²SCAN or might become so, and the hybrid hasn't tested any other charge. The valence-band top is the perfect cell's highest level, moved by r²SCAN's step from its k-point to the true top, and the gap of 3.8 eV is DD-RSH-CAM's by our DFT code. DD-RSH-CAM's share of exact exchange falls from 100% at short range to 20% at long range, which is the inverse of the crystal's electronic permittivity, and is half way between at 0.4 Å.", "At a charge of +1 it was run only without spin, between two states that have spin. So a lower state there may have been missed, and the level that skips it isn't settled.", "As the Fermi level rises through the gap, the defect's charge seems to go from +3 to +2, then 0, then −1. (+3/+2) lies 0.28 eV above the valence-band top and 3.50 eV below the conduction-band bottom. (+2/0) isn't settled, and came out 0.57 eV above the valence-band top and 3.21 eV below the conduction-band bottom. It takes more than one electron at once (negative U), and there the charge +1 lies 0.42 eV higher. (0/−1) lies 1.11 eV above the valence-band top and 2.67 eV below the conduction-band bottom.", "Counting from the valence-band top, the study from r²SCAN+rVV10's energies, in HSE06's gap of 3.1 eV, has (0/−1) at 0.57 eV. That puts (0/−1) 2.57 eV below HSE06's conduction-band bottom. That study's energy at a charge of 0 isn't plain r²SCAN's, whose self-interaction tends to spread a carrier. The trapped hole's energy is taken from its orbital, as calculated in the same structure without that carrier.", "At a charge of −1, it has 2 Y at 2.25 Å and 2 Cd at 2.32 Å, where Se had 2 Cd at 2.67 Å, 2 Y at 2.93 Å and 2 Cs at 3.60 Å (of which 2 Cs are now 3.99 to 4.02 Å away), and lies 0.6 Å off the site. At a charge of 0, with one unpaired electron and 81% of the atoms' spin on one N, it has 2 Cd at 2.29 Å and 2 Y at 2.44 Å, where Se had 2 Cd at 2.67 Å, 2 Y at 2.93 Å and 2 Cs at 3.60 Å (of which 2 Cs are now 4.18 to 4.21 Å away), and lies 0.8 Å off the site. At a charge of +2, with one unpaired electron and 73% of the atoms' spin on one N, it has 1 Se at 1.85 Å, 1 Y at 2.24 Å, 1 Cd at 2.31 Å and 1 Cs at 3.50 Å, where Se had 2 Cd at 2.67 Å, 2 Y at 2.93 Å and 2 Cs at 3.60 Å (of which 1 Cs is now 4.57 Å away, 1 Y is now 4.93 Å away and 1 Cd is now 4.28 Å away), and lies 2.0 Å off the site. At a charge of +3, it has 2 Se at 1.98 Å, 1 Cd at 2.22 Å and 1 Y at 2.23 Å, where Se had 2 Cd at 2.67 Å, 2 Y at 2.93 Å and 2 Cs at 3.60 Å (of which 2 Cs are now 4.36 to 5.42 Å away, 1 Y is now 5.02 Å away and 1 Cd is now 4.18 Å away), and lies 2.3 Å off the site.", "At a charge of +3, DD-RSH-CAM leaves a force of 0.8 eV/Å, net of any in the perfect cell, on an atom, so that state might gain up to some tenths of an eV by relaxing. With self-interaction taken out, the study in r²SCAN traps a hole 0.57 eV from the valence-band top, at a charge of 0. Methods can differ by half an eV or more on such a carrier, even on one structure.", "That near the valence-band top, and at so high a charge, (+3/+2) may not lie in the gap at all, given the error of the correction for the cell's size.", "At a charge of +2 and +3 it has moved so far that it is really an interstitial beside a vacancy. Only the nearest neighbours are listed, so longer bonds may be left out.", "No starting structure put a second hole into the first one's distortion, so a state with two may lie lower than any here, which would deepen its level or add one."]}, "run_times": {"this_property": ["Our DFT code, r²SCAN DFPT permittivity and Born charges with their ground state (12 atoms, 40 k-points, further k-points of its own for the field's response): 32 s on 16 vCPUs (AMD EPYC).", "Our DFT code, RPA@r²SCAN dielectric matrix at one q-point with its ground state (12 atoms, 3 k-points, 1,555 empty bands, 150 eV screening cutoff): 29 s on 16 vCPUs (AMD EPYC).", "Our DFT code, DD-RSH-CAM single point (12 atoms, 24 k-points): 56 s on 16 vCPUs (AMD EPYC).", "Our DFT code, DD-RSH-CAM's screened stand-in single point with band energies (12 atoms, 24 k-points, bands at 1 k-point): 69 s on 16 vCPUs (AMD EPYC).", "Our DFT code, r²SCAN single point, 2 runs (12 atoms): 15 s (24 k-points) and 19 s (120 k-points) on 4 vCPUs (AMD EPYC).", "Our DFT code, r²SCAN single point with band energies (12 atoms, 24 k-points, bands at 49 k-points): 9 s on 16 vCPUs (Intel Xeon).", "Our DFT code, r²SCAN single point with band energies (12 atoms, 24 k-points, bands at 8 k-points): 12 s on 4 vCPUs (AMD EPYC).", "Our DFT code, HSE06 single point with band energies (12 atoms, 24 k-points, bands at 1 k-point): 77 s on 16 vCPUs (AMD EPYC).", "Our DFT code, r²SCAN single point with band energies (12 atoms, 81 k-points, bands at 4 k-points): 21 s on 4 vCPUs (Intel Xeon).", "Our DFT code, r²SCAN DFPT Γ-point phonons, permittivity and Born charges with their ground state (12 atoms, 40 k-points, further k-points of its own for the field's response): 59 s on 16 vCPUs (AMD EPYC).", "pydefect, finite-size charge corrections, 35 runs: 2 to 4 s each on 4 vCPUs, summing to 89 s.", "Its runs, timed or not, include those on the perfect crystal, and the semilocal search for the defect's structures."]}}